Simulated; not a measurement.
{"formula": "TiO2", "space_group": "I4_1/amd", "property": "relaxed structure and ground state", "method": {"name": "vdW-DF3-opt2", "program": "VASP 6.6.1", "in_general": "The crystal is relaxed with density functional theory in VASP, a plane-wave PAW code, using vdW-DF3-opt2, a nonlocal van der Waals functional, with spin. DFT starts from a learned potential's guess (PET-MAD or PET-OMat) where that lies near the starting structure, and from the starting structure too where the guess goes far. A few collinear magnetic orders are tried wherever a moment survives, and the relaxation keeps the starting symmetry unless such an order lowers it. All this is at 0 K, for perfectly ordered crystals, without zero-point energy, spin–orbit coupling or a Hubbard U. VASP gives the energies, forces and stresses, and our own optimiser moves the atoms and the cell, with the stress corrected for the finite cutoff."}, "values": {"volume_Å3_per_atom": 11.43, "density_g_per_cm3": 3.87, "formation_energy_eV_per_atom": -3.258, "band_gap_eV": 2.06, "least_direct_gap_eV": 2.42, "magnetic_order": "none"}, "structure": {"origin_choice": 2, "cell": {"a": 3.789, "c": 9.554}, "sites": [["Ti", "4a", 0, 0.75, 0.125], ["O", "8e", 0, 0.25, 0.0832]], "relaxed_in": "vdW-DF3-opt2", "starting_structure": "a measured one from the Crystallography Open Database", "before_relaxation": {"space_group": "I4_1/amd", "origin_choice": 2, "cell": {"a": 3.785, "c": 9.52}, "sites": [["Ti", "4a", 0, 0.75, 0.125], ["O", "8e", 0, 0.25, 0.0852]]}}, "measured": ["Measured at 298 K: a = 3.785 Å and c = 9.520 Å (Rezaee et al., CrystEngComm, 2011; COD 7206075). The relaxed volume is 0.6% larger. In the measured cell, the relaxed fractional coordinates put every atom within 0.02 Å of its measured place."], "notes_on_the_results": {"notes": ["Relaxed TiO₂: space group I4_1/amd, 6 atoms in the primitive cell, 11.43 Å³ per atom, 3.87 g/cm³", "Neighbours: Ti has 6 O (4 at 1.94 and 2 at 1.99 Å) [TiO₆ octahedron, angles 78 to 102°]. O has 3 Ti (2 at 1.94 and 1 at 1.99 Å). The shortest Ti–Ti distance is 3.05 Å.", "Formation energy: −3.258 eV per atom, from ω-Ti (space group P6/mmm; vdW-DF3-opt2 puts this form 12 meV per atom lower than hcp Ti) and O₂ molecules.", "Magnetism: no moments survive from a start with parallel spins.", "Band gap (vdW-DF3-opt2): 2.06 eV, indirect, from a point near k = (0.44, 0.44, 0) to Γ. The least direct gap is 2.42 eV, at a point near k = (0, 0, 0.56). Here k is in the reciprocal axes of the conventional cell."]}, "run_times": {"this_calculation": ["VASP, vdW-DF3-opt2 single point, 2 runs (6 atoms): 37 s (75 k-points, spin-polarised, light settings) and 47 s (288 k-points) on 16 vCPUs (AMD EPYC).", "The learned potential PET-OMat, finite-difference Hessian to precondition DFT's relaxation (6 atoms): 7 s on 4 vCPUs (Intel Xeon).", "VASP, vdW-DF3-opt2 relaxation (6 atoms, 75 k-points, 3 steps): 50 s on 16 vCPUs (AMD EPYC).", "VASP, vdW-DF3-opt2 single point with band energies (6 atoms, 147 k-points, bands at 115 k-points): 48 s on 16 vCPUs (AMD EPYC).", "Together these used 49 vCPU-minutes."]}}